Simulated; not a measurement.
{"formula": "Na2CoS2", "space_group": "Ibam", "property": "electric field gradients and quadrupole couplings", "method": {"name": "r²SCAN", "program": "dft", "known_error": "In our tests on 74 crystals, none a known magnet or with a U, 83 quadrupole couplings lay typically 10% from the measured ones, but small ones can be far off, and in four salts with nearly degenerate d orbitals Fe's Mössbauer splittings were mostly 1.6 to 3 times too large."}, "notes": ["The gradients are for atoms at rest. Vzz is the tensor's principal value of largest size. A coupling is the size of eQVzz/h, for the isotope's tabulated quadrupole moment Q (Stone, IAEA, INDC(NDS)-0833, 2021).", "The gradients are those of the magnetic state, whose order, uneven filling of the orbitals or slight distortion can give a site a gradient or an asymmetry that the structure's symmetry forbids. Where it makes a site's atoms differ, the largest is given. An NQR line leaves out the hyperfine field of that order, which would split it.", "The remaining notes are on the crystal's structure and ground state.", "r²SCAN can choose the wrong magnetic order, or give one to a crystal that really has none."], "caution": "The crystal's structure or ground state is in some doubt; see the notes after the results.", "structure": {"cell": {"a": 6.284, "b": 11.207, "c": 5.743}, "sites": [["Na", "8j", 0.1557, 0.3563, 0], ["Co", "4a", 0, 0, 0.25], ["S", "8j", 0.2079, 0.1096, 0]], "relaxed_in": "r²SCAN", "starting_structure": "a calculated one from the Materials Project"}, "values": {"sites": {"Na": {"Vzz_1e21_V_per_m2": -0.74, "asymmetry": 0.51, "Vzz_axis": "along b (towards a neighbouring S)", "isotope": "23Na", "quadrupole_coupling_size_MHz": 1.86, "highest_NQR_line_MHz": 0.967}, "Co": {"Vzz_1e21_V_per_m2": 1.11, "asymmetry": 0.09, "isotope": "59Co", "quadrupole_coupling_size_MHz": 11.3, "highest_NQR_line_MHz": 2.42}, "S": {"Vzz_1e21_V_per_m2": -4.7, "asymmetry": 0.28, "isotope": "33S", "quadrupole_coupling_size_MHz": 7.89, "highest_NQR_line_MHz": 4.0}}}, "ground_state": {"method": "r²SCAN", "program": "dft", "energy_above_hull_meV_per_atom": 1, "magnetic_order": "antiferromagnetic"}, "notes_on_the_results": {"notes": ["The remaining notes are on the crystal's structure and ground state.", "Without a U, the gap in r²SCAN of a compound with moments on an open d shell can be several times too narrow."]}, "run_times": {"this_property": ["r²SCAN single point with electric field gradients (10 atoms, 200 k-points, spin-polarised): 49 s on 4 vCPUs (AMD EPYC)."]}}